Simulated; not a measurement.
{"formula": "C26H34N2O4", "space_group": "P1", "property": "relaxed structure and formation energy", "method": {"name": "r²SCAN+rVV10", "program": "dft", "known_error": "On molecular and organic crystals with hydrogen in our tests, none with a Hubbard U, it put 14 formation energies 0.1 eV per atom below their measured enthalpies, and made volumes 5% too small, on average. Its competing phases and elements may have used any of our builds. Put on one zero, their energies agreed within 0.13 meV per atom in nine of ten, but about one magnetic run in fifty ended in another state."}, "notes": ["The hull is built from a list of measured and predicted phases of these elements, in the same method. Most of those were relaxed by a learned potential and then loosely by DFT, which in a few left the potential's cell as it was.", "The formation energy leaves out zero-point energy, which matters with so much hydrogen.", "The cohesive energy is relative to free atoms, and not to free molecules.", "An organic compound can lie far above the hull and still keep, since its bonds change only over high barriers.", "The groups are judged by their atoms' distances, and leave out bonds to metals.", "A label such as C1 counts that element's sites, in the structure's order.", "The formation energy is relative to graphite, H₂ molecules, O₂ molecules and N₂ molecules.", "Our list of phases has no other structure of this formula, so none was compared.", "In a crystal of molecules, the gap in r²SCAN+rVV10 was typically 35 to 45% narrower than by G₀W₀ in our tests."], "structure": {"cell": {"a": 6.178, "b": 8.013, "c": 11.73, "alpha": 98.43, "beta": 94.82, "gamma": 96.66}, "sites": [["C", "1a", 0, 0, 0], ["C", "1a", -0.0009, 0.5571, 0.0017], ["C", "1a", 0.0786, 0.0418, 0.1164], ["C", "1a", 0.0977, 0.2776, 0.7997], ["C", "1a", 0.1145, 0.6983, 0.5633], ["C", "1a", 0.1543, 0.4689, 0.811], ["C", "1a", 0.1841, 0.7747, 0.6871], ["C", "1a", 0.192, 0.5383, 0.3836], ["C", "1a", 0.2051, 0.5579, 0.939], ["C", "1a", 0.2564, 0.6098, 0.4986], ["C", "1a", 0.3882, 0.4865, 0.0047], ["C", "1a", 0.4112, 0.0338, 0.4248], ["C", "1a", 0.4966, 0.6112, 0.1103], ["C", "1a", 0.4882, 0.0772, 0.5539], ["C", "1a", 0.6625, 0.1078, 0.0421], ["C", "1a", 0.6687, 0.2295, 0.5823], ["C", "1a", 0.6979, 0.9808, 0.8381], ["C", "1a", 0.7155, 0.2943, 0.7154], ["C", "1a", 0.7412, 0.1497, 0.1588], ["C", "1a", 0.7707, 0.4856, 0.7311], ["C", "1a", 0.7907, 0.0321, 0.9621], ["C", "1a", 0.8431, 0.6427, 0.3972], ["C", "1a", 0.8786, 0.199, 0.5277], ["C", "1a", 0.9073, 0.714, 0.512], ["C", "1a", 0.9494, 0.1166, 0.196], ["C", "1a", 0.9855, 0.5545, 0.3329], ["H", "1a", 0.0365, 0.6277, 0.0893], ["H", "1a", 0.0995, 0.9428, 0.9373], ["H", "1a", 0.1892, 0.9128, 0.7027], ["H", "1a", 0.2404, 0.0148, 0.1457], ["H", "1a", 0.2657, 0.69, 0.9325], ["H", "1a", 0.3021, 0.4683, 0.3337], ["H", "1a", 0.3035, 0.4881, 0.7677], ["H", "1a", 0.2665, 0.9382, 0.4087], ["H", "1a", 0.3446, 0.7412, 0.7145], ["H", "1a", 0.3213, 0.367, 0.031], ["H", "1a", 0.3681, 0.1475, 0.391], ["H", "1a", 0.3494, 0.1083, 0.6015], ["H", "1a", 0.379, 0.6465, 0.1713], ["H", "1a", 0.4161, 0.5961, 0.5396], ["H", "1a", 0.5123, 0.454, 0.9469], ["H", "1a", 0.5009, 0.1341, 0.0118], ["H", "1a", 0.5374, 0.9839, 0.3746], ["H", "1a", 0.5746, 0.7283, 0.0854], ["H", "1a", 0.5447, 0.9663, 0.5856], ["H", "1a", 0.5396, 0.027, 0.824], ["H", "1a", 0.5645, 0.2697, 0.7562], ["H", "1a", 0.6234, 0.555, 0.1564], ["H", "1a", 0.6024, 0.3347, 0.5469], ["H", "1a", 0.6407, 0.2091, 0.2205], ["H", "1a", 0.6782, 0.8429, 0.812], ["H", "1a", 0.6822, 0.6564, 0.3578], ["H", "1a", 0.7969, 0.7808, 0.5635], ["H", "1a", 0.8455, 0.1748, 0.4337], ["H", "1a", 0.8741, 0.6189, 0.9587], ["H", "1a", 0.9447, 0.0887, 0.5548], ["H", "1a", 0.9355, 0.4971, 0.2437], ["H", "1a", 0.9294, 0.427, 0.0078], ["H", "1a", 1.0038, 0.31, 0.5497], ["H", "1a", 1.0123, 0.1494, 0.2865], ["O", "1a", 0.0271, 0.7241, 0.7647], ["O", "1a", 0.2423, 0.19, 0.8197], ["O", "1a", 0.625, 0.5735, 0.7137], ["O", "1a", 0.8416, 0.0366, 0.7559], ["N", "1a", 0.8841, 0.2137, 0.7725], ["N", "1a", 0.9848, 0.5475, 0.7523]], "relaxed_in": "r²SCAN+rVV10", "before_relaxation": {"source": "a measured one from the Crystallography Open Database", "space_group": "P1", "cell": {"a": 6.272, "b": 8.139, "c": 11.915, "alpha": 99.03, "beta": 95.23, "gamma": 96.71}, "sites": [["C", "1a", 0, 0, 0], ["C", "1a", 0.0006, 0.5424, 0.0033], ["C", "1a", 0.075, 0.0382, 0.1154], ["C", "1a", 0.101, 0.2754, 0.8011], ["C", "1a", 0.1142, 0.69, 0.5687], ["C", "1a", 0.1568, 0.4651, 0.8145], ["C", "1a", 0.1843, 0.7658, 0.6917], ["C", "1a", 0.1882, 0.5346, 0.391], ["C", "1a", 0.2035, 0.5515, 0.942], ["C", "1a", 0.2523, 0.6031, 0.5044], ["C", "1a", 0.3876, 0.4856, 0.0062], ["C", "1a", 0.419, 0.0299, 0.4308], ["C", "1a", 0.4901, 0.6074, 0.1131], ["C", "1a", 0.5029, 0.0717, 0.5574], ["C", "1a", 0.6677, 0.1025, 0.0397], ["C", "1a", 0.6772, 0.2249, 0.5863], ["C", "1a", 0.7055, 0.9803, 0.8372], ["C", "1a", 0.7233, 0.2915, 0.7172], ["C", "1a", 0.7436, 0.1398, 0.155], ["C", "1a", 0.7784, 0.4805, 0.7343], ["C", "1a", 0.7958, 0.0301, 0.9609], ["C", "1a", 0.8479, 0.6396, 0.4042], ["C", "1a", 0.8851, 0.1967, 0.5332], ["C", "1a", 0.9121, 0.7088, 0.5182], ["C", "1a", 0.9451, 0.109, 0.1926], ["C", "1a", 0.986, 0.5526, 0.3407], ["H", "1a", 0.0331, 0.6077, 0.0806], ["H", "1a", 0.0898, 0.9526, 0.9471], ["H", "1a", 0.2039, 0.8896, 0.699], ["H", "1a", 0.2148, 0.016, 0.1414], ["H", "1a", 0.2513, 0.6731, 0.942], ["H", "1a", 0.2829, 0.475, 0.3474], ["H", "1a", 0.2924, 0.4875, 0.778], ["H", "1a", 0.2982, 0.9388, 0.4187], ["H", "1a", 0.3258, 0.7315, 0.715], ["H", "1a", 0.3321, 0.3778, 0.0284], ["H", "1a", 0.3698, 0.1294, 0.4055], ["H", "1a", 0.3805, 0.0931, 0.6021], ["H", "1a", 0.3798, 0.6303, 0.1645], ["H", "1a", 0.3911, 0.5907, 0.5385], ["H", "1a", 0.4998, 0.4636, 0.9545], ["H", "1a", 0.5283, 0.1261, 0.0143], ["H", "1a", 0.5352, 0.9947, 0.3867], ["H", "1a", 0.5522, 0.7125, 0.0914], ["H", "1a", 0.563, 0.9735, 0.5808], ["H", "1a", 0.5676, 0.0266, 0.8257], ["H", "1a", 0.5862, 0.2664, 0.7516], ["H", "1a", 0.6044, 0.5576, 0.1522], ["H", "1a", 0.6178, 0.3163, 0.5513], ["H", "1a", 0.6547, 0.1873, 0.2083], ["H", "1a", 0.6731, 0.8564, 0.8193], ["H", "1a", 0.7093, 0.652, 0.3698], ["H", "1a", 0.8177, 0.769, 0.5616], ["H", "1a", 0.8554, 0.1774, 0.4496], ["H", "1a", 0.8871, 0.5884, 0.9607], ["H", "1a", 0.9403, 0.0986, 0.5575], ["H", "1a", 0.9422, 0.5054, 0.2628], ["H", "1a", 0.9512, 0.4251, 0.0079], ["H", "1a", 0.993, 0.296, 0.5582], ["H", "1a", 0.9961, 0.136, 0.2717], ["O", "1a", 0.0316, 0.7166, 0.7685], ["O", "1a", 0.2443, 0.1896, 0.8185], ["O", "1a", 0.6349, 0.5664, 0.7182], ["O", "1a", 0.8485, 0.0369, 0.7572], ["N", "1a", 0.8905, 0.2131, 0.7763], ["N", "1a", 0.9901, 0.5411, 0.755]]}}, "values": {"formation_energy_eV_per_atom": -0.145, "energy_above_hull_meV_per_atom": 193, "cohesive_energy_eV_per_atom": 4.7, "band_gap_eV": 4.68, "gap_is_direct": false, "least_direct_gap_eV": 4.71, "density_g_per_cm3": 1.28, "volume_Å3_per_atom": 8.6, "magnetic_order": "none", "covalent_groups_of_non_metals_per_formula_unit": {"C26H34N2O4": 1}, "dimensions_of_bonding": 0, "is_polar": true, "nearest_neighbours_Å": {"C–H": 1.08, "C–O": 1.23, "C–N": 1.35, "C–C": 1.39, "O–N": 1.39}, "neighbours": {"C1, C3, C8, C10, C15, C19, C22, C24, C25 and C26": "1 H at 1.08 to 1.09 Å and 2 C at 1.39 to 1.40 Å (C–C–C 120°)", "C2, C12, C13 and C23": "3 H at 1.09 to 1.10 Å and 1 C at 1.52 to 1.53 Å", "C4 and C20": "1 O at 1.23 Å, 1 N at 1.35 Å (O–C–N 123 to 124°) and 1 C at 1.51 to 1.52 Å", "C5 and C21": "3 C at 1.39 to 1.50 Å", "C6 and C18": "1 H at 1.10 Å, 1 N at 1.45 to 1.46 Å and 2 C at 1.51 to 1.56 Å", "C7 and C17": "2 H at 1.09 Å (109° apart), 1 O at 1.45 Å and 1 C at 1.50 Å (O–C–C 113 to 114°)", "C9 and C16": "1 H at 1.10 Å and 3 C at 1.52 to 1.56 Å", "C11 and C14": "2 H at 1.09 Å (106 to 107° apart) and 2 C at 1.52 to 1.53 Å (C–C–C 112 to 113°)", "H1, H2, H3, H4, H5, H6, H7, H8, H9, H10, H11, H12, H13, H14, H15, H16, H17, H18, H19, H20, H21, H22, H23, H24, H25, H26, H27, H28, H29, H30, H31, H32, H33 and H34": "1 C at 1.08 to 1.10 Å", "O1 and O4": "1 N at 1.39 Å and 1 C at 1.45 Å (N–O–C 111°)", "O2 and O3": "1 C at 1.23 Å", "N1 and N2": "2 C at 1.35 to 1.46 Å and 1 O at 1.39 Å"}, "lowest_mixture_of_other_formulas": [{"formula": "CH4", "space_group": "I-43m", "share_of_atoms": 0.379, "formation_energy_eV_per_atom": -0.258, "structure_is_from": "the Materials Project"}, {"formula": "C", "share_of_atoms": 0.318}, {"formula": "NH3·H2O", "space_group": "Pbca", "share_of_atoms": 0.212, "formation_energy_eV_per_atom": -0.675}, {"formula": "H2O", "space_group": "R-3", "share_of_atoms": 0.091, "formation_energy_eV_per_atom": -1.067, "structure_is_from": "the Materials Project"}], "energy_above_that_mixture_meV_per_atom": 193}, "measured": ["Measured at 100 K: a = 6.272 Å, b = 8.139 Å, c = 11.915 Å, α = 99.03°, β = 95.23° and γ = 96.71° (Journal of Organic Chemistry, 2011; COD 4026056). The relaxed volume is 4.3% smaller. In the measured cell, the relaxed fractional coordinates put every atom but H within 0.09 Å of its measured place, and every H within 0.23 Å. A measured place of H is often rough, above all where it was found with X-rays, which hardly see H and put it too near the atom that it is bonded to."], "notes_on_the_results": {"notes": ["DFT reaches this structure both by itself and after a learned potential has taken the relaxation's first steps. No distortion of lower symmetry was looked for, except any that an order of spins or orbitals brings, so the crystal may be unstable against one.", "The strongest bonds, judged by their lengths, form separate C₂₆H₃₄O₄N₂ groups, and the shortest contact between those is H–H at 2.08 Å. Between atoms other than H it is O–O at 2.88 Å.", "No moments survive from a start with parallel spins.", "The band gap is indirect, from a point near k = (0.19, −0.2, 0.43) to the zone-boundary point k = (0.5, 0, −0.5). The least direct gap lies at the zone-boundary point k = (0, 0.5, 0). Here k is in the reciprocal axes of the conventional cell."]}, "run_times": {"relaxation_and_ground_state": ["The learned potential PET-MAD, first guess at the structure, which DFT may not use (66 atoms): 59 s on 4 vCPUs (AMD EPYC).", "r²SCAN+rVV10 single point, 2 runs (66 atoms, 18 k-points, spin-polarised): 32 to 46 s each on 16 vCPUs (Intel Xeon).", "r²SCAN+rVV10 relaxation, 3 runs (66 atoms): from 53 s (12 k-points, 11 steps) to 1.8 min (18 k-points, 12 steps) on 16 vCPUs (Intel Xeon), summing to 3.6 min.", "r²SCAN+rVV10 single point with band energies, 3 runs (66 atoms, 18 k-points): from 31 s (bands at 104 k-points) to 65 s (bands at 88 k-points) on 16 vCPUs, summing to 2.5 min.", "Together these used 2.0 vCPU-hours."]}}